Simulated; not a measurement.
{"formula": "CoSi", "space_group": "P2_13", "property": "the elastic constants, and the bulk, shear and Young's moduli, in HSE06", "method": {"name": "small strains in HSE06, starting from the crystal as relaxed in HSE06", "program": "dft", "run_in": "HSE06", "in_general": "The crystal is relaxed in HSE06, with D3 dispersion if its ground state is in HSE06+D3 or has layers, chains or molecules, and strained slightly along each independent direction, in its magnetic order. Each cell's atoms are relaxed on a coarse k-mesh, and r²SCAN's change of stress on a fine one corrects for that, except in magnetic, correlated or nearly gapless insulators. The moduli are Hill's means at 0 K. The DFT code relaxes the crystal and each strained cell's atoms, and gives the stresses. Our own scripts combine them and fit the constants.", "caveats": ["Those differ slightly, which adds to the error of any difference between the runs, and can by itself fail a check."]}, "caution": "Some of these results are doubtful; see the notes after them.", "values": {"bulk_modulus_in_HSE06_in_GPa": 208, "shear_modulus_in_HSE06_in_GPa": 113, "Young's_modulus_in_HSE06_in_GPa": 287}, "structure": {"cell": {"a": 4.444}, "sites": [["Co", "4a", 0.1117, 0.1117, 0.1117], ["Si", "4a", 0.4064, 0.4064, 0.4064]], "relaxed_in": "HSE06", "starting_structure": "a measured one from the Crystallography Open Database"}, "notes_on_the_results": {"notes": ["The DFT code strained the relaxed crystal in HSE06. Its largest moment is 1.17 μB. Its stresses are corrected for a coarse k-mesh by runs of r²SCAN. r²SCAN has next to no gap there, so a second coarse mesh checks that correction. HSE06 is poor for d metals. In a magnetic alloy or element, HSE06 has several states of the d orbitals, and one of lower symmetry may lie below this one. In our tests in HSE06 one did in four of eight such metals, by 0.04 to 0.21 eV per atom.", "Elastic constants in GPa (atoms relaxed under strains of about 2%): C₁₁ = 342, C₁₂ = 141, C₄₄ = 123.", "A polycrystal, by Hill's mean: bulk modulus 208 GPa, shear modulus 113 GPa, Young's modulus 287 GPa, Poisson's ratio 0.27.", "With 250 k-points on the coarse mesh in place of 128, the bulk and shear moduli are 208 and 118 GPa, and single strains' stiffnesses move by up to 5%.", "Held at HSE06's lattice and not its own, and with its atoms relaxed, r²SCAN gives a bulk modulus of 199 GPa and a shear modulus of 114 GPa."], "on_the_method": {"caveats": ["The DFT code strained the relaxed crystal in HSE06. Its largest moment is 1.17 μB. Its stresses are corrected for a coarse k-mesh by runs of r²SCAN.", "With 250 k-points on the coarse mesh in place of 128, the bulk and shear moduli are 208 and 118 GPa, and single strains' stiffnesses move by up to 5%.", "r²SCAN has next to no gap there, so a second coarse mesh checks that correction. HSE06 is poor for d metals. In a magnetic alloy or element, HSE06 has several states of the d orbitals, and one of lower symmetry may lie below this one. In our tests in HSE06 one did in four of eight such metals, by 0.04 to 0.21 eV per atom."]}}, "run_times": {"this_calculation": ["r²SCAN relaxation in a fixed cell for the elastic constants, 5 runs (8 atoms, 15×15×15 k-mesh, spin-polarised): from 1.8 min (4 steps) to 17 min (5 steps) on 16 vCPUs, summing to 40 min.", "r²SCAN relaxation in a fixed cell for the elastic constants, with its SCF unconverged, 2 runs (8 atoms, 15×15×15 k-mesh, spin-polarised): 19 to 32 min each on 16 vCPUs (Intel Xeon).", "HSE06 relaxation in a fixed cell for the elastic constants, 3 runs (8 atoms, 128 k-points, spin-polarised): from 64 s (1 step) to 17 min (5 steps) on 16 vCPUs, summing to 24 min.", "r²SCAN single point for the elastic constants, 10 runs (8 atoms, spin-polarised): from 6 s (128 k-points) to 18 s (250 k-points) on 4 vCPUs (AMD EPYC), summing to 2.1 min.", "r²SCAN single point for the elastic constants, 5 runs (8 atoms, 15×15×15 k-mesh, spin-polarised): 74 s to 5.5 min each on 16 vCPUs, summing to 18 min.", "r²SCAN single point for the elastic constants, with its SCF unconverged, 2 runs (8 atoms, 15×15×15 k-mesh, spin-polarised): 21 to 43 min each on 16 vCPUs (Intel Xeon).", "HSE06 single point for the elastic constants, 2 runs (8 atoms, 250 k-points, spin-polarised): 3.5 to 20 min each on 16 vCPUs.", "Together these used 59 vCPU-hours."]}}